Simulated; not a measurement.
{"material": "amorphous SiO₂/largely crystalline HfO₂ with an oxide layer of 50% P and 50% Yb, at 3.6×10¹⁴ cations/cm²", "family": "thinner and thicker dipole layers between amorphous silica and largely crystalline hafnia", "design": {"dopant": "P", "codopant": "Yb", "share": 50, "cations": 4}, "added_cations_1e14_per_cm2": {"P": 1.81, "Yb": 1.81}, "method": "Learned potentials made this structure. NEP89 quenched the two films, and PET-MAD relaxed them, and then, with every mass set to 25 u, melted the middle of the stack at 5000 K, held it at 3200 K for 4.5 ps, cooled it to 1400 K in 9 ps and then to 100 K, and relaxed it. r²SCAN in VASP at 420 eV (PAW, Γ point, dipole correction) then relaxed it for up to 12 steps, towards 0.12 eV/Å. Atoms tagged 0 stayed where the potentials put them, and those tagged 2 moved as one body. A threshold shift is the vacuum step of a blank, which is the same stack with a layer of HfO₂, less this stack's. The learned potential is poor for open 4f shells, so it melted Lu in place of Yb, and only the DFT relaxation tells the two apart. There Yb is trivalent, with its 4f electrons held in the core, so their levels are left out of the gap. In trials with P alone, at eight cations a cell, no chain of bonds joined the silica to the hafnia in 3 of 16 cells. The shift of such a cell is that of two separate faces with the oxide between them, and not of a bonded gate stack. Our DFT code has no PAW file of Eu, Gd or Yb with 4f in the core, so VASP calculated these cells. The undoped ones are our DFT code's. The blank's layer has as many cations as this one. What HSE06 adds to the blank is taken from a blank with eight. No cell was tested for whether bonds still join the silica to the hafnia.", "check_against_measurements": "At this dose the method failed its check. With La, Al and Y, mean shifts from the blank were 0.165 V off, where predicting no shift gives 0.166, though the three came out in the measured order. From the stack with no layer, which wasn't the check's zero, they were 0.05 V off. The measured values were interpolated or scaled from other doses, and the other elements and quantities are unchecked at this one. No measured shift was compared for P. No measured shift was compared for Yb.", "limits": "There is no silicon channel, gate metal or fixed charge, and the layer was put at the interface by hand. The potentials have no explicit long-range electrostatics. PET-MAD's energies favour large dipoles more than r²SCAN's do, so it probably exaggerates differences between layers. The slab's free faces can set its gap. The melt's height is fixed by an assumed volume for each oxide, which the added thickness mostly repeats.", "note": "This is one small glass. Its step scatters from glass to glass by 0.6 to 1.2 V, depending on the layer, so only the mean of many is a prediction. A state's shares are of its weight inside VASP's PAW spheres, and another division would give other shares.", "zero_of_the_shifts": "The blank only adds HfO₂ to HfO₂, which should shift nothing, yet its vacuum step lies 0.21 ± 0.05 V from that of the stack with no layer, for an unknown cause. So the zero of these shifts is unsure by about that much, and those from the blank were mostly more negative than the measured ones. This layer's mean shift is negative from the blank and positive from the stack with no layer, so the calculation doesn't show which way it moves a threshold.", "threshold_shift_of_all_cells_V": {"mean": -0.205, "standard_error": 0.078, "cells": 126, "mean_from_the_stack_with_no_layer": 0.014}, "r2SCAN": {"vacuum_step_hafnia_less_silica_eV": -2.817, "slab_gap_eV": 2.755, "highest_filled_state_shares": {"O": 0.93, "Si": 0.0, "Hf": 0.03, "Yb": 0.05, "P": 0.0}, "lowest_empty_state_shares": {"O": 0.13, "Si": 0.0, "Hf": 0.86, "Yb": 0.0, "P": 0.0}, "threshold_shift_V": 1.415, "largest_force_left_eV_per_angstrom": 0.164, "dopants": {"P": {"effective_coordination_number": 3.95, "oxygen_bond_angstrom": 1.527, "share_of_its_oxygens_on_Si": 0.12, "share_of_its_oxygens_on_Hf": 0.62}, "Yb": {"effective_coordination_number": 3.94, "oxygen_bond_angstrom": 2.099, "share_of_its_oxygens_on_Si": 0.5, "share_of_its_oxygens_on_Hf": 0.38}}, "Si_O_Si_bridges": 43, "oxygens_on_one_Si": 10, "O_O_bonds": 0}, "structure_from_the_learned_potentials": {"cell_angstrom": [10.5, 10.5, 28.0], "elements": "O O O Si O Si Si Si Si O O O Si O O Si O O Si O Si O O Si O Si O Si O Si O O O O O Si O O Si O Si O O O O O O Si O O O O O O O Si O Si Si Si Si O Si O O O O O Si O O O O Hf O Hf Hf O O O O O O O O O Hf Hf O O O Hf O Hf O O O O Hf O Hf O O O Hf O Hf Hf O O O O Hf Hf Hf O Hf Hf O Hf O O O Hf Hf Hf O O O Hf O Hf O O O O O O O O Hf O O O O Yb O O Yb O O O P O P O", "tags": "101001111001011111000011000010001111110101010010000100011110101101010100221221221222211121211122222122112111212212211112111122121221112121111222111111111111", "positions_angstrom": [[0.691, 4.06, 10.32], [8.64, 5.703, 7.45], [1.908, 9.766, 9.119], [5.654, 4.928, 6.64], [6.681, 10.021, 8.749], [5.35, 0.485, 8.685], [8.429, 4.332, 13.784], [3.285, 6.466, 13.929], [1.742, 4.688, 9.257], [6.353, 4.644, 8.086], [8.553, 8.902, 7.331], [8.865, 5.848, 13.911], [1.719, 0.686, 8.431], [9.904, 10.149, 12.351], [6.556, 6.198, 11.301], [9.52, 8.974, 11.354], [3.389, 10.257, 11.944], [7.977, 1.141, 14.169], [2.967, 1.622, 5.861], [2.766, 3.223, 5.55], [8.082, 9.222, 8.829], [2.188, 3.916, 7.919], [7.418, 7.85, 9.503], [0.558, 2.476, 10.767], [8.873, 7.211, 5.302], [7.969, 4.474, 8.296], [9.904, 9.843, 5.29], [2.728, 4.519, 6.504], [7.63, 4.049, 12.393], [0.227, 0.651, 5.831], [0.451, 7.987, 6.672], [4.494, 1.259, 5.368], [5.742, 3.777, 10.637], [9.26, 9.64, 9.843], [8.155, 4.544, 9.878], [3.135, 8.74, 8.919], [1.326, 1.743, 9.554], [5.588, 8.682, 11.462], [8.563, 2.838, 5.908], [1.384, 1.803, 12.085], [8.208, 5.837, 5.879], [4.646, 1.539, 9.757], [2.876, 1.287, 7.456], [3.854, 2.46, 11.904], [8.455, 3.114, 7.522], [5.592, 3.574, 5.774], [1.844, 5.94, 13.542], [9.53, 8.482, 6.118], [0.432, 0.506, 7.447], [6.58, 5.996, 5.832], [1.726, 0.815, 5.169], [3.376, 8.076, 10.374], [4.114, 5.325, 6.765], [0.811, 6.047, 8.458], [7.326, 1.817, 5.493], [6.884, 7.76, 11.042], [2.917, 1.322, 14.011], [2.912, 1.258, 12.38], [3.99, 8.715, 11.747], [1.43, 6.865, 7.206], [4.336, 3.041, 10.467], [1.761, 5.754, 6.055], [7.015, 4.663, 11.058], [3.226, 4.219, 10.032], [8.563, 4.352, 5.223], [4.531, 5.418, 13.947], [5.712, 1.647, 7.607], [4.331, 9.724, 8.424], [5.797, 2.002, 6.036], [8.09, 8.361, 11.929], [2.737, 7.598, 7.836], [9.898, 2.016, 5.527], [8.294, 3.08, 21.017], [9.767, 10.079, 22.402], [0.217, 0.585, 14.807], [9.769, 3.079, 22.402], [1.93, 8.329, 21.299], [5.804, 3.17, 16.852], [0.563, 4.827, 22.77], [3.043, 6.579, 21.014], [4.139, 10.02, 15.198], [5.764, 6.581, 20.82], [8.622, 1.33, 22.83], [3.371, 4.829, 22.828], [8.292, 6.582, 21.018], [9.691, 4.931, 18.872], [2.845, 2.796, 17.937], [5.456, 4.73, 15.552], [0.562, 8.33, 22.772], [7.226, 3.875, 14.901], [5.763, 10.079, 20.821], [8.284, 10.08, 18.148], [3.582, 4.282, 16.568], [10.398, 6.807, 18.823], [0.517, 3.078, 20.814], [5.811, 1.328, 22.777], [3.045, 3.079, 21.014], [8.623, 8.331, 22.831], [4.517, 3.078, 22.404], [7.128, 1.105, 19.29], [7.18, 1.33, 21.306], [3.37, 1.33, 22.827], [3.27, 1.518, 16.406], [0.06, 7.769, 11.485], [7.182, 4.83, 21.304], [9.588, 2.178, 11.256], [2.712, 5.845, 17.405], [1.07, 10.131, 18.748], [0.514, 10.078, 20.815], [6.146, 6.149, 16.695], [0.515, 6.58, 20.815], [8.624, 4.832, 22.83], [5.925, 6.723, 18.556], [7.178, 8.33, 21.307], [1.932, 4.827, 21.299], [4.634, 1.888, 18.782], [7.12, 1.857, 15.708], [5.231, 10.483, 18.722], [0.922, 6.597, 17.186], [4.514, 10.078, 22.405], [4.046, 7.099, 18.172], [6.659, 8.609, 18.926], [8.249, 2.639, 17.509], [6.462, 2.978, 18.644], [1.931, 1.329, 21.298], [9.768, 6.58, 22.402], [3.486, 9.809, 18.198], [5.812, 4.828, 22.774], [9.641, 3.304, 13.959], [4.515, 6.578, 22.404], [5.766, 3.078, 20.82], [9.678, 1.431, 13.17], [6.514, 0.234, 17.077], [9.331, 8.454, 18.637], [3.37, 8.329, 22.826], [3.23, 6.921, 15.558], [0.562, 1.33, 22.77], [9.847, 0.749, 18.644], [1.513, 8.233, 19.238], [1.942, 1.359, 19.202], [9.978, 3.001, 18.564], [3.042, 10.079, 21.015], [8.291, 10.08, 21.018], [5.81, 8.329, 22.779], [2.419, 4.63, 19.003], [0.04, 6.922, 13.37], [3.626, 7.82, 13.046], [6.744, 4.907, 19.17], [3.014, 8.823, 16.421], [5.252, 1.733, 14.801], [0.137, 8.523, 14.814], [9.062, 9.905, 16.283], [3.94, 1.032, 15.126], [1.047, 9.758, 16.723], [10.432, 9.815, 15.56], [0.94, 3.017, 17.356]]}, "structure_after_r2SCAN": {"cell_angstrom": [10.5, 10.5, 28.0], "elements": "O O O Si O Si Si Si Si O O O Si O O Si O O Si O Si O O Si O Si O Si O Si O O O O O Si O O Si O Si O O O O O O Si O O O O O O O Si O Si Si Si Si O Si O O O O O Si O O O O Hf O Hf Hf O O O O O O O O O Hf Hf O O O Hf O Hf O O O O Hf O Hf O O O Hf O Hf Hf O O O O Hf Hf Hf O Hf Hf O Hf O O O Hf Hf Hf O O O Hf O Hf O O O O O O O O Hf O O O O Yb O O Yb O O O P O P O", "tags": "101001111001011111000011000010001111110101010010000100011110101101010100221221221222211121211122222122112111212212211112111122121221112121111222111111111111", "positions_angstrom": [[0.794, 4.086, 10.367], [8.64, 5.703, 7.45], [1.91, 9.769, 9.131], [5.654, 4.928, 6.64], [6.681, 10.021, 8.749], [5.359, 0.493, 8.688], [8.594, 4.447, 13.788], [3.531, 6.586, 14.044], [1.793, 4.715, 9.25], [6.353, 4.644, 8.086], [8.553, 8.902, 7.331], [9.058, 5.948, 14.024], [1.719, 0.686, 8.431], [9.803, 10.183, 12.414], [6.507, 6.218, 11.278], [9.529, 8.983, 11.395], [3.446, 10.311, 12.005], [8.118, 1.244, 14.218], [2.967, 1.622, 5.861], [2.766, 3.223, 5.55], [8.082, 9.222, 8.829], [2.188, 3.916, 7.919], [7.422, 7.844, 9.486], [0.618, 2.502, 10.771], [8.873, 7.211, 5.302], [7.969, 4.474, 8.296], [9.904, 9.843, 5.29], [2.728, 4.519, 6.504], [7.764, 4.226, 12.415], [0.227, 0.651, 5.831], [0.451, 7.987, 6.672], [4.494, 1.259, 5.368], [5.82, 3.752, 10.707], [9.25, 9.616, 9.878], [8.177, 4.568, 9.877], [3.136, 8.741, 8.927], [1.362, 1.751, 9.565], [5.646, 8.751, 11.427], [8.563, 2.838, 5.908], [1.416, 1.799, 12.111], [8.208, 5.837, 5.879], [4.681, 1.565, 9.764], [2.876, 1.287, 7.456], [3.85, 2.534, 11.865], [8.455, 3.114, 7.522], [5.592, 3.574, 5.774], [2.031, 6.103, 13.831], [9.53, 8.482, 6.118], [0.432, 0.506, 7.447], [6.58, 5.996, 5.832], [1.726, 0.815, 5.169], [3.394, 8.129, 10.412], [4.114, 5.325, 6.765], [0.811, 6.047, 8.458], [7.326, 1.817, 5.493], [6.898, 7.763, 11.022], [3.072, 1.496, 14.025], [2.97, 1.321, 12.397], [4.059, 8.781, 11.755], [1.43, 6.865, 7.206], [4.392, 3.085, 10.438], [1.761, 5.754, 6.055], [7.058, 4.707, 11.067], [3.319, 4.283, 9.977], [8.563, 4.352, 5.223], [4.75, 5.503, 13.991], [5.712, 1.647, 7.607], [4.329, 9.736, 8.445], [5.797, 2.002, 6.036], [8.132, 8.278, 11.926], [2.737, 7.598, 7.836], [9.898, 2.016, 5.527], [8.62, 3.277, 21.035], [10.093, 10.276, 22.419], [0.402, 0.734, 14.756], [10.095, 3.276, 22.42], [2.256, 8.526, 21.316], [6.045, 3.351, 16.889], [0.889, 5.024, 22.787], [3.369, 6.776, 21.032], [4.226, 10.165, 15.201], [6.09, 6.778, 20.838], [8.948, 1.527, 22.848], [3.697, 5.026, 22.846], [8.618, 6.779, 21.036], [10.06, 5.209, 18.847], [3.09, 2.938, 17.95], [5.711, 4.926, 15.608], [0.888, 8.527, 22.79], [7.4, 3.988, 14.917], [6.089, 10.276, 20.838], [8.552, 10.315, 18.223], [3.873, 4.445, 16.66], [10.789, 7.071, 18.832], [0.843, 3.275, 20.832], [6.137, 1.526, 22.795], [3.371, 3.276, 21.031], [8.949, 8.528, 22.848], [4.843, 3.275, 22.422], [7.406, 1.307, 19.325], [7.506, 1.527, 21.323], [3.696, 1.527, 22.845], [3.462, 1.704, 16.415], [0.167, 7.87, 11.591], [7.508, 5.027, 21.322], [9.639, 2.214, 11.251], [3.113, 6.028, 17.524], [1.242, 10.332, 18.793], [0.84, 10.275, 20.833], [6.475, 6.326, 16.732], [0.841, 6.777, 20.833], [8.95, 5.029, 22.847], [6.341, 6.896, 18.584], [7.504, 8.528, 21.325], [2.258, 5.025, 21.316], [4.896, 2.056, 18.814], [7.269, 2.0, 15.709], [5.497, 10.675, 18.745], [1.401, 6.95, 17.244], [4.84, 10.276, 22.423], [4.452, 7.172, 18.382], [7.09, 8.784, 18.994], [8.501, 2.872, 17.579], [6.733, 3.166, 18.658], [2.257, 1.527, 21.316], [10.094, 6.777, 22.419], [3.851, 9.924, 18.121], [6.138, 5.026, 22.792], [9.78, 3.383, 13.912], [4.841, 6.775, 22.422], [6.092, 3.275, 20.838], [9.774, 1.498, 13.146], [6.778, 0.422, 17.14], [9.828, 8.803, 18.681], [3.696, 8.526, 22.844], [3.677, 7.061, 15.673], [0.888, 1.527, 22.787], [10.08, 1.018, 18.745], [1.876, 8.471, 19.284], [2.244, 1.49, 19.232], [10.22, 3.246, 18.6], [3.368, 10.277, 21.032], [8.617, 10.277, 21.035], [6.136, 8.526, 22.797], [2.669, 4.805, 19.057], [0.221, 7.068, 13.5], [3.784, 7.905, 13.094], [7.079, 5.077, 19.216], [3.13, 8.952, 16.44], [5.424, 1.837, 14.838], [0.372, 8.695, 14.958], [9.297, 10.157, 16.357], [4.087, 1.175, 15.127], [1.261, 10.071, 16.759], [10.645, 10.034, 15.608], [1.188, 3.162, 17.42]]}, "run_times": ["melt and quench of 2 cells with the learned potential PET-MAD, 64 runs (156 atoms): 1,892 to 5,159 s each on 4 vCPUs (AMD EPYC, Intel Xeon).", "r²SCAN relaxation in VASP, 128 runs (156 atoms): 728 to 9,802 s each on 16 vCPUs (AMD EPYC, Intel Xeon).", "HSE06 single point in VASP, 4 runs (156 atoms): 1,035 to 1,265 s each on 16 vCPUs (AMD EPYC, Intel Xeon)."]}